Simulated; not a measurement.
{"formula": "MnFe3O5", "space_group": "Cmcm", "property": "a calculation that gave no result", "of": {"calculation": "magnetocrystalline anisotropy", "settings": {"functional": "r2SCAN", "self-consistent": false}}, "method": {"name": "magnetocrystalline anisotropy, for the crystal as relaxed in r²SCAN+U (U = 1.7 eV on Mn and 2.5 eV on Fe)", "program": "dft"}, "notes": ["The remaining notes are on the crystal's structure and ground state.", "In our tests on oxides, the gap in r²SCAN with a U missed measured ones by 0.5 eV on average, and was about as often too wide as too narrow.", "r²SCAN+U can choose the wrong magnetic order, or give one to a crystal that really has none."], "caution": "The crystal's structure or ground state is in some doubt; see the notes after the results.", "structure": {"cell": {"a": 2.947, "b": 9.951, "c": 12.567}, "sites": [["Mn", "4c", 0, 0.4868, 0.25], ["Fe", "4a", 0, 0, 0], ["Fe", "8f", 0, 0.2622, 0.6127], ["O", "4c", 0, 0.8319, 0.25], ["O", "8f", 0, 0.0983, 0.1411], ["O", "8f", 0, 0.3501, 0.0475]], "relaxed_in": "r²SCAN+U (U = 1.7 eV on Mn and 2.5 eV on Fe)", "starting_structure": "a calculated one from the Open Quantum Materials Database"}, "ground_state": {"method": "r²SCAN+U", "program": "dft", "energy_above_hull_meV_per_atom": 52, "magnetic_order": "antiferromagnetic", "kind_of_order_is_decided_in_this_method": false}, "notes_on_the_results": {"notes": ["The anisotropy is not settled, since the spins' response to spin–orbit coupling comes out unstable. An unstable response may be the method's fault, or the calculated collinear order may be no minimum.", "The remaining notes are on the crystal's structure and ground state.", "The lowest calculated mixture of competing phases rests on the fitted energy of Fe, with which that metal's compounds are usually off by 0.1 eV for each of its atoms, and seldom by over 0.3. Alloys and other metal-rich compounds of Fe are left out in r²SCAN+U, and one of them might lower the mixture.", "The magnetic order is undecided, since the lowest states are too close to rank with confidence.", "The gap depends on the order: in r²SCAN+U and on the same k-points, another state, with a net moment of 1.0 μB per formula unit, has a gap that is 0.69 eV narrower.", "In its magnetic order, a distortion strains the crystal by up to 0.3% and shifts atoms by up to 0.04 Å, which is averaged out in the structure that is given."]}, "run_times": {"this_calculation": ["r²SCAN single point with force-theorem magnetic anisotropy, stopped by an error, 3 runs (36 atoms, 24 k-points, spin-polarised): 54 s to 2.0 min each on 16 vCPUs (AMD EPYC), summing to 4.5 min."]}}